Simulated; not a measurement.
{"formula": "Li3IrO4", "space_group": "C2/m", "property": "relaxed structure and formation energy", "method": {"name": "r²SCAN", "program": "The DFT code, and the DFT code for spin–orbit coupling, in r²SCAN's locally collinear form", "known_error": "On oxides and halides in our tests, it missed measured formation enthalpies by 0.07 eV per atom and volumes by 1% on average. Its competing phases and elements may have used any of our builds. Put on one zero, their energies agreed within 0.13 meV per atom in nine of ten, but about one magnetic run in fifty ended in another state."}, "notes": ["A learned potential took the relaxation's first steps, and DFT finished it. No distortion of lower symmetry was looked for, except any that an order of spins or orbitals brings, so the crystal may be unstable against one.", "The values with spin–orbit coupling rest on a further run, with no atom moved and the spins started along c. All the others leave it out.", "The hull is built from a list of measured and predicted phases of these elements, in the same method. Most of those were relaxed by a learned potential and then loosely by DFT, which in a few left the potential's cell as it was.", "In our tests the cohesive energies of 22 transition metals missed by 0.4 eV per atom on average, and a compound carries its elements' errors in proportion.", "A label such as Li1 counts that element's sites, in the structure's order.", "The formation energy is relative to bcc Li, fcc Ir and O₂ molecules.", "Our list of phases has no other structure of this formula, so none was compared.", "Its gap is called direct or indirect in the zone of the magnetic cell, which is 4 times as large as the crystal's primitive cell and folds its bands.", "With spin–orbit coupling a gap in r²SCAN is usually too narrow, so it needn't be nearer the real one than the gap without.", "The magnetic orders were compared without spin–orbit coupling, which is strong on Ir, and can change which is lowest.", "r²SCAN can choose the wrong magnetic order, or give one to a crystal that really has none."], "caution": "Some of these results are doubtful; see the notes after them.", "values": {"formation_energy_eV_per_atom": -1.658, "energy_above_hull_meV_per_atom": 0, "cohesive_energy_eV_per_atom": 4.56, "band_gap_eV": 1.0, "gap_is_direct": false, "least_direct_gap_eV": 1.02, "density_g_per_cm3": 6.4, "volume_Å3_per_atom": 8.99, "magnetic_order": "antiferromagnetic", "kind_of_order_is_decided_in_this_method": true, "net_moment_μB_per_formula_unit": 0.0, "formation_energy_with_spin_orbit_eV_per_atom": -1.667, "band_gap_with_spin_orbit_eV": 0.73, "dimensions_of_bonding": 3, "is_polar": false, "nearest_neighbours_Å": {"Ir–O": 1.9, "Li–O": 1.99}, "neighbours": {"Li1": "6 O (2 at 2.02 and 4 at 2.14 Å) [LiO₆ octahedron, angles 84 to 96°]", "Li2": "6 O at 1.99 to 2.28 Å [LiO₆ octahedron, uneven bonds, angles 83 to 95°]", "Ir": "6 O (2 at 1.90 and 4 at 2.02 Å) [IrO₆ octahedron, angles 82 to 98°]", "O1": "4 Li (1 at 2.02, 1 at 2.07 and 2 at 2.28 Å) and 2 Ir at 2.02 Å", "O2": "1 Ir at 1.90 Å and 5 Li (1 at 1.99, 2 at 2.09 and 2 at 2.14 Å)"}, "shortest_distances_of_other_pairs_Å": {"Li–Li": 2.75, "Li–Ir": 2.92, "Ir–Ir": 3.06}, "lowest_mixture_of_other_formulas": [{"formula": "Li4IrO5", "space_group": "P-1", "share_of_atoms": 0.625, "formation_energy_eV_per_atom": -1.69, "structure_is_by_analogy": true}, {"formula": "Li2IrO3", "space_group": "C2/m", "share_of_atoms": 0.375, "formation_energy_eV_per_atom": -1.557, "structure_is_by_analogy": true}], "energy_above_that_mixture_meV_per_atom": -18}, "structure": {"cell": {"a": 9.665, "b": 3.058, "c": 4.986, "beta": 102.65}, "sites": [["Li", "2a", 0, 0, 0], ["Li", "4i", 0.2516, 0, 0.7712], ["Ir", "2d", 0, 0.5, 0.5], ["O", "4i", 0.1128, 0, 0.3917], ["O", "4i", 0.38, 0, 0.1434]], "relaxed_in": "r²SCAN", "before_relaxation": {"source": "a calculated one from the Open Quantum Materials Database", "space_group": "C2/m", "cell": {"a": 9.628, "b": 3.068, "c": 4.999, "beta": 101.89}, "sites": [["Li", "2a", 0, 0, 0], ["Li", "4i", 0.252, 0, 0.7696], ["Ir", "2d", 0, 0.5, 0.5], ["O", "4i", 0.1152, 0, 0.39], ["O", "4i", 0.3798, 0, 0.1416]]}}, "notes_on_the_results": {"notes": ["Through its 6 O, Li1 shares edges with 8 Li and 4 Ir, and corners with 6 Li (Li–O–Li 172°). Through its 6 O, Li2 shares edges with 9 Li and 3 Ir, and corners with 3 Li (Li–O–Li 172°) and 3 Ir. Through its 6 O, Ir shares edges with 10 Li and 2 Ir, and corners with 6 Li.", "The relaxed crystal is itself among the listed phases, one from OQMD.", "Without a U, the gap in r²SCAN of a compound with moments on an open d shell can be several times too narrow.", "By the formula's charges, its Ir has four 5d electrons, and in an octahedron spin–orbit coupling usually leaves such an ion with no moment (J = 0). So the real crystal may well have no moments on Ir, and no order of them. In our tests K₂OsBr₆ and Ba₂YIrO₆ kept their moments even with the coupling, though both are really non-magnetic (Warzanowski et al., doi:10.1103/PhysRevB.108.125120, 2023; and Hammerath et al., arXiv:1707.06027, 2017).", "The two runs' gaps are 0.75 eV with the coupling and 1.02 eV without it, and the gap that is given adds that change to the ground state's own. The spins' common axis was held where it started, and another may be lower in energy.", "With spin–orbit coupling, Ir's spin density can point many ways within each atom, and r²SCAN has no unique form for that. The run with it takes the locally collinear form, which follows the spin's direction at each point. The gap and Ir's spin can depend strongly on that choice, and on the code. The projected form, which is the DFT code's default and takes only the spin along one axis, tends to give narrower gaps, and the multicollinear form wider ones. None is known to be the most accurate. We haven't tested this form's energies or densities of states against another code."]}, "run_times": {"relaxation_and_ground_state": ["The learned potential PET-MAD, first guess at the structure, which DFT may not use (8 atoms): 13 s on 4 vCPUs (AMD EPYC).", "r²SCAN single point, 10 runs: from 4 s (8 atoms, 240 k-points, light settings) to 18 s (16 atoms, 120 k-points, spin-polarised, light settings) on 4 vCPUs, summing to 85 s.", "r²SCAN single point, 7 runs (spin-polarised): from 5 s (8 atoms, 560 k-points) to 21 s (32 atoms, 144 k-points) on 16 vCPUs, summing to 71 s.", "r²SCAN relaxation, 3 runs (spin-polarised): from 5 s (8 atoms, 270 k-points, 7 steps) to 20 s (32 atoms, 144 k-points, 5 steps) on 16 vCPUs (AMD EPYC), summing to 42 s.", "r²SCAN single point with band energies, 3 runs (32 atoms, 144 k-points, spin-polarised): from 40 s (bands at 156 k-points) to 68 s (bands at 68 k-points) on 16 vCPUs, summing to 2.5 min.", "r²SCAN single point with band energies (32 atoms, 24 k-points, bands at 15 k-points, spin-polarised): 23 s on 16 vCPUs (Intel Xeon).", "r²SCAN+SOC single point with band energies (32 atoms, 24 k-points, bands at 15 k-points, with a search for the band edges over many further k-points): 78 s on 16 vCPUs (Intel Xeon).", "Together these used 1.7 vCPU-hours."]}}